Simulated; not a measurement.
{"series": "on hydroxylated α-Al₂O₃(0001), with 15.3 bridging OH per nm²: a precursor of P binds at O–H and loses Cl as HCl", "what_changes": "the rest of the precursor", "about": "These values are gathered from the members' own records, and the series may have further members that aren't given here. A pair of members is compared in the methods that have both. The methods disagree on it if two put it in opposite orders, each by more than any stated margin, and it's otherwise too close to tell if one is within that margin. Signs are counted likewise. A percentage is null where the mean size is within the margin. Agreement between methods doesn't show that they're right.", "quantities": [{"quantity": "the barrier from the lowest earlier minimum on the surface to the saddle, in eV", "methods_and_checks": ["Plane-wave PAW DFT on slabs in VASP 6.6.1, with no zero-point terms. A learned potential proposed the structures, r²SCAN+rVV10 converged them, and any other method is a single point on those. This sort of step missed our check against measurements. Against 4 measured apparent activation energies, of silanes with silica's OH and of water with Al–CH₃, with zero-point terms added, r²SCAN+rVV10 was off by 0.27 eV on average (31% of their mean size), and too low in 2. On the same structures the error was 0.26 eV (30%) in HSE06-D3(BJ), 0.28 eV (33%) in rev-vdW-DF2, 0.48 eV (56%) in RPBE. Of 5 differences over 0.3 eV between those cases, r²SCAN+rVV10 had the right sign in 3, and was off by 0.45 eV (55%) on average. One reference was measured in supercritical CO₂, and one is our slope through two measured rates. No barrier of a metal precursor, or on a nitride, was checked. As a rough test of energies, one molecule's ligand exchanges in r²SCAN+rVV10 released this share of a whole cycle's measured heat, which includes the film's condensation: 72% for Al₂O₃. These checks, and any counts of repeated searches, are from calculations in our DFT code, another code. On our DFT code's structures for 81 cases, VASP's barriers and energies differed from that code's by a mean 0.016 eV in r²SCAN+rVV10 (1.4% of their mean size), by 0.009 eV or less in HSE06-D3(BJ) and RPBE (under 1%), and by 0.031 eV in rev-vdW-DF2 (3%). In the 38 quickest of 64 cases that were repeated whole, r²SCAN+rVV10's values differed by a median 0.013 eV (1%). But three of those searches ended with another path or site, and had values up to fourfold, or 1.5 eV, apart. RPBE has no dispersion term, so can put a state that dispersion binds, as it does a large adsorbed molecule, far too high. The methods' agreement is therefore also counted without it."], "members": [{"member": "PCl₃", "r²SCAN+rVV10": 0.72, "HSE06-D3(BJ)": 0.8, "rev-vdW-DF2": 0.56, "RPBE": 0.88}, {"member": "POCl₃", "note": "Its own record lists a doubt. Its largest rise ends at a product far above its lowest. Its barrier is out of a deeper well, in which a bond has already changed. Its saddle is very loose, or another motion's.", "r²SCAN+rVV10": 1.46, "HSE06-D3(BJ)": 1.51, "rev-vdW-DF2": 1.36, "RPBE": 1.32}], "agreement": {"margin": 0.03, "all methods but RPBE": {"on_each_member's_sign": {"agree": 2, "disagree": 0}, "on_each_pair's_order": {"agree": 1, "disagree": 0}}, "all methods": {"on_each_member's_sign": {"agree": 2, "disagree": 0}, "on_each_pair's_order": {"agree": 1, "disagree": 0}}, "HSE06-D3(BJ) against r²SCAN+rVV10": {"on_each_member's_sign": {"agree": 2, "disagree": 0}, "on_each_pair's_order": {"agree": 1, "disagree": 0}, "mean_difference": 0.065, "mean_absolute_difference_as_percent_of_the_mean_size": 6.0, "mean_absolute_difference_in_changes_between_members_as_percent_of_their_mean_size": 4.1}, "rev-vdW-DF2 against r²SCAN+rVV10": {"on_each_member's_sign": {"agree": 2, "disagree": 0}, "on_each_pair's_order": {"agree": 1, "disagree": 0}, "mean_difference": -0.13, "mean_absolute_difference_as_percent_of_the_mean_size": 11.9, "mean_absolute_difference_in_changes_between_members_as_percent_of_their_mean_size": 8.1}, "RPBE against r²SCAN+rVV10": {"on_each_member's_sign": {"agree": 2, "disagree": 0}, "on_each_pair's_order": {"agree": 1, "disagree": 0}, "mean_difference": 0.01, "mean_absolute_difference_as_percent_of_the_mean_size": 13.8, "mean_absolute_difference_in_changes_between_members_as_percent_of_their_mean_size": 40.5}}}, {"quantity": "the largest rise on the whole way from the reactants to the products, any desorption included, in eV", "methods_and_checks": ["Plane-wave PAW DFT on slabs in VASP 6.6.1, with no zero-point terms. A learned potential proposed the structures, r²SCAN+rVV10 converged them, and any other method is a single point on those. This sort of step missed our check against measurements. Against 4 measured apparent activation energies, of silanes with silica's OH and of water with Al–CH₃, with zero-point terms added, r²SCAN+rVV10 was off by 0.27 eV on average (31% of their mean size), and too low in 2. On the same structures the error was 0.26 eV (30%) in HSE06-D3(BJ), 0.28 eV (33%) in rev-vdW-DF2, 0.48 eV (56%) in RPBE. Of 5 differences over 0.3 eV between those cases, r²SCAN+rVV10 had the right sign in 3, and was off by 0.45 eV (55%) on average. One reference was measured in supercritical CO₂, and one is our slope through two measured rates. No barrier of a metal precursor, or on a nitride, was checked. As a rough test of energies, one molecule's ligand exchanges in r²SCAN+rVV10 released this share of a whole cycle's measured heat, which includes the film's condensation: 72% for Al₂O₃. These checks, and any counts of repeated searches, are from calculations in our DFT code, another code. On our DFT code's structures for 81 cases, VASP's barriers and energies differed from that code's by a mean 0.016 eV in r²SCAN+rVV10 (1.4% of their mean size), by 0.009 eV or less in HSE06-D3(BJ) and RPBE (under 1%), and by 0.031 eV in rev-vdW-DF2 (3%). In the 38 quickest of 64 cases that were repeated whole, r²SCAN+rVV10's values differed by a median 0.013 eV (1%). But three of those searches ended with another path or site, and had values up to fourfold, or 1.5 eV, apart. RPBE has no dispersion term, so can put a state that dispersion binds, as it does a large adsorbed molecule, far too high. The methods' agreement is therefore also counted without it."], "members": [{"member": "PCl₃", "r²SCAN+rVV10": 0.72, "HSE06-D3(BJ)": 0.8, "rev-vdW-DF2": 0.6, "RPBE": 1.09}, {"member": "POCl₃", "note": "Its own record lists a doubt. Its largest rise ends at a product far above its lowest. Its barrier is out of a deeper well, in which a bond has already changed.", "r²SCAN+rVV10": 1.93, "HSE06-D3(BJ)": 1.99, "rev-vdW-DF2": 1.77, "RPBE": 1.52}], "agreement": {"margin": 0.03, "all methods but RPBE": {"on_each_member's_sign": {"agree": 2, "disagree": 0}, "on_each_pair's_order": {"agree": 1, "disagree": 0}}, "all methods": {"on_each_member's_sign": {"agree": 2, "disagree": 0}, "on_each_pair's_order": {"agree": 1, "disagree": 0}}, "HSE06-D3(BJ) against r²SCAN+rVV10": {"on_each_member's_sign": {"agree": 2, "disagree": 0}, "on_each_pair's_order": {"agree": 1, "disagree": 0}, "mean_difference": 0.07, "mean_absolute_difference_as_percent_of_the_mean_size": 5.3, "mean_absolute_difference_in_changes_between_members_as_percent_of_their_mean_size": 1.7}, "rev-vdW-DF2 against r²SCAN+rVV10": {"on_each_member's_sign": {"agree": 2, "disagree": 0}, "on_each_pair's_order": {"agree": 1, "disagree": 0}, "mean_difference": -0.14, "mean_absolute_difference_as_percent_of_the_mean_size": 10.6, "mean_absolute_difference_in_changes_between_members_as_percent_of_their_mean_size": 3.3}, "RPBE against r²SCAN+rVV10": {"on_each_member's_sign": {"agree": 2, "disagree": 0}, "on_each_pair's_order": {"agree": 1, "disagree": 0}, "mean_difference": -0.02, "mean_absolute_difference_as_percent_of_the_mean_size": 29.4, "mean_absolute_difference_in_changes_between_members_as_percent_of_their_mean_size": 64.5}}}, {"quantity": "the saddle's energy from the gas, in eV", "methods_and_checks": ["Plane-wave PAW DFT on slabs in VASP 6.6.1, with no zero-point terms. A learned potential proposed the structures, r²SCAN+rVV10 converged them, and any other method is a single point on those. This sort of step missed our check against measurements. Against 4 measured apparent activation energies, of silanes with silica's OH and of water with Al–CH₃, with zero-point terms added, r²SCAN+rVV10 was off by 0.27 eV on average (31% of their mean size), and too low in 2. On the same structures the error was 0.26 eV (30%) in HSE06-D3(BJ), 0.28 eV (33%) in rev-vdW-DF2, 0.48 eV (56%) in RPBE. Of 5 differences over 0.3 eV between those cases, r²SCAN+rVV10 had the right sign in 3, and was off by 0.45 eV (55%) on average. One reference was measured in supercritical CO₂, and one is our slope through two measured rates. No barrier of a metal precursor, or on a nitride, was checked. As a rough test of energies, one molecule's ligand exchanges in r²SCAN+rVV10 released this share of a whole cycle's measured heat, which includes the film's condensation: 72% for Al₂O₃. These checks, and any counts of repeated searches, are from calculations in our DFT code, another code. On our DFT code's structures for 81 cases, VASP's barriers and energies differed from that code's by a mean 0.016 eV in r²SCAN+rVV10 (1.4% of their mean size), by 0.009 eV or less in HSE06-D3(BJ) and RPBE (under 1%), and by 0.031 eV in rev-vdW-DF2 (3%). In the 38 quickest of 64 cases that were repeated whole, r²SCAN+rVV10's values differed by a median 0.013 eV (1%). But three of those searches ended with another path or site, and had values up to fourfold, or 1.5 eV, apart. RPBE has no dispersion term, so can put a state that dispersion binds, as it does a large adsorbed molecule, far too high. The methods' agreement is therefore also counted without it."], "members": [{"member": "PCl₃", "r²SCAN+rVV10": 0.13, "HSE06-D3(BJ)": 0.11, "rev-vdW-DF2": -0.01, "RPBE": 1.09}, {"member": "POCl₃", "note": "Its own record lists a doubt. Its largest rise ends at a product far above its lowest. Its barrier is out of a deeper well, in which a bond has already changed.", "r²SCAN+rVV10": 0.65, "HSE06-D3(BJ)": 0.48, "rev-vdW-DF2": 0.58, "RPBE": 1.52}], "agreement": {"margin": 0.03, "all methods but RPBE": {"on_each_member's_sign": {"agree": 1, "disagree": 0, "too_close_to_tell": 1}, "on_each_pair's_order": {"agree": 1, "disagree": 0}}, "all methods": {"on_each_member's_sign": {"agree": 1, "disagree": 0, "too_close_to_tell": 1}, "on_each_pair's_order": {"agree": 1, "disagree": 0}}, "HSE06-D3(BJ) against r²SCAN+rVV10": {"on_each_member's_sign": {"agree": 2, "disagree": 0}, "on_each_pair's_order": {"agree": 1, "disagree": 0}, "mean_difference": -0.095, "mean_absolute_difference_as_percent_of_the_mean_size": 24.4, "mean_absolute_difference_in_changes_between_members_as_percent_of_their_mean_size": 28.8}, "rev-vdW-DF2 against r²SCAN+rVV10": {"on_each_member's_sign": {"agree": 1, "disagree": 0, "too_close_to_tell": 1}, "on_each_pair's_order": {"agree": 1, "disagree": 0}, "mean_difference": -0.105, "mean_absolute_difference_as_percent_of_the_mean_size": 26.9, "mean_absolute_difference_in_changes_between_members_as_percent_of_their_mean_size": 13.5}, "RPBE against r²SCAN+rVV10": {"on_each_member's_sign": {"agree": 2, "disagree": 0}, "on_each_pair's_order": {"agree": 1, "disagree": 0}, "mean_difference": 0.915, "mean_absolute_difference_as_percent_of_the_mean_size": 234.6, "mean_absolute_difference_in_changes_between_members_as_percent_of_their_mean_size": 17.3}}}, {"quantity": "the adsorption energy, in eV", "methods_and_checks": ["Plane-wave PAW DFT on slabs in VASP 6.6.1, with no zero-point terms. A learned potential proposed the structures, r²SCAN+rVV10 converged them, and any other method is a single point on those. This sort of step missed our check against measurements. Against 4 measured apparent activation energies, of silanes with silica's OH and of water with Al–CH₃, with zero-point terms added, r²SCAN+rVV10 was off by 0.27 eV on average (31% of their mean size), and too low in 2. On the same structures the error was 0.26 eV (30%) in HSE06-D3(BJ), 0.28 eV (33%) in rev-vdW-DF2, 0.48 eV (56%) in RPBE. Of 5 differences over 0.3 eV between those cases, r²SCAN+rVV10 had the right sign in 3, and was off by 0.45 eV (55%) on average. One reference was measured in supercritical CO₂, and one is our slope through two measured rates. No barrier of a metal precursor, or on a nitride, was checked. As a rough test of energies, one molecule's ligand exchanges in r²SCAN+rVV10 released this share of a whole cycle's measured heat, which includes the film's condensation: 72% for Al₂O₃. These checks, and any counts of repeated searches, are from calculations in our DFT code, another code. On our DFT code's structures for 81 cases, VASP's barriers and energies differed from that code's by a mean 0.016 eV in r²SCAN+rVV10 (1.4% of their mean size), by 0.009 eV or less in HSE06-D3(BJ) and RPBE (under 1%), and by 0.031 eV in rev-vdW-DF2 (3%). In the 38 quickest of 64 cases that were repeated whole, r²SCAN+rVV10's values differed by a median 0.013 eV (1%). But three of those searches ended with another path or site, and had values up to fourfold, or 1.5 eV, apart. RPBE has no dispersion term, so can put a state that dispersion binds, as it does a large adsorbed molecule, far too high. The methods' agreement is therefore also counted without it."], "members": [{"member": "PCl₃", "r²SCAN+rVV10": -0.59, "HSE06-D3(BJ)": -0.69, "rev-vdW-DF2": -0.57, "RPBE": 0.21}, {"member": "POCl₃", "note": "Its own record lists a doubt. Its largest rise ends at a product far above its lowest. Its barrier is out of a deeper well, in which a bond has already changed.", "r²SCAN+rVV10": -0.58, "HSE06-D3(BJ)": -0.67, "rev-vdW-DF2": -0.51, "RPBE": 0.19}], "agreement": {"margin": 0.03, "all methods but RPBE": {"on_each_member's_sign": {"agree": 2, "disagree": 0}, "on_each_pair's_order": {"agree": 0, "disagree": 0, "too_close_to_tell": 1}}, "all methods": {"on_each_member's_sign": {"agree": 0, "disagree": 2}, "on_each_pair's_order": {"agree": 0, "disagree": 0, "too_close_to_tell": 1}}, "HSE06-D3(BJ) against r²SCAN+rVV10": {"on_each_member's_sign": {"agree": 2, "disagree": 0}, "on_each_pair's_order": {"agree": 0, "disagree": 0, "too_close_to_tell": 1}, "mean_difference": -0.095, "mean_absolute_difference_as_percent_of_the_mean_size": 16.2, "mean_absolute_difference_in_changes_between_members_as_percent_of_their_mean_size": null}, "rev-vdW-DF2 against r²SCAN+rVV10": {"on_each_member's_sign": {"agree": 2, "disagree": 0}, "on_each_pair's_order": {"agree": 0, "disagree": 0, "too_close_to_tell": 1}, "mean_difference": 0.045, "mean_absolute_difference_as_percent_of_the_mean_size": 7.7, "mean_absolute_difference_in_changes_between_members_as_percent_of_their_mean_size": null}, "RPBE against r²SCAN+rVV10": {"on_each_member's_sign": {"agree": 0, "disagree": 2}, "on_each_pair's_order": {"agree": 0, "disagree": 0, "too_close_to_tell": 1}, "mean_difference": 0.785, "mean_absolute_difference_as_percent_of_the_mean_size": 134.2, "mean_absolute_difference_in_changes_between_members_as_percent_of_their_mean_size": null}}}, {"quantity": "the reaction energy, in eV", "methods_and_checks": ["Plane-wave PAW DFT on slabs in VASP 6.6.1, with no zero-point terms. A learned potential proposed the structures, r²SCAN+rVV10 converged them, and any other method is a single point on those. This sort of step missed our check against measurements. Against 4 measured apparent activation energies, of silanes with silica's OH and of water with Al–CH₃, with zero-point terms added, r²SCAN+rVV10 was off by 0.27 eV on average (31% of their mean size), and too low in 2. On the same structures the error was 0.26 eV (30%) in HSE06-D3(BJ), 0.28 eV (33%) in rev-vdW-DF2, 0.48 eV (56%) in RPBE. Of 5 differences over 0.3 eV between those cases, r²SCAN+rVV10 had the right sign in 3, and was off by 0.45 eV (55%) on average. One reference was measured in supercritical CO₂, and one is our slope through two measured rates. No barrier of a metal precursor, or on a nitride, was checked. As a rough test of energies, one molecule's ligand exchanges in r²SCAN+rVV10 released this share of a whole cycle's measured heat, which includes the film's condensation: 72% for Al₂O₃. These checks, and any counts of repeated searches, are from calculations in our DFT code, another code. On our DFT code's structures for 81 cases, VASP's barriers and energies differed from that code's by a mean 0.016 eV in r²SCAN+rVV10 (1.4% of their mean size), by 0.009 eV or less in HSE06-D3(BJ) and RPBE (under 1%), and by 0.031 eV in rev-vdW-DF2 (3%). In the 38 quickest of 64 cases that were repeated whole, r²SCAN+rVV10's values differed by a median 0.013 eV (1%). But three of those searches ended with another path or site, and had values up to fourfold, or 1.5 eV, apart. RPBE has no dispersion term, so can put a state that dispersion binds, as it does a large adsorbed molecule, far too high. The methods' agreement is therefore also counted without it."], "members": [{"member": "PCl₃", "r²SCAN+rVV10": -0.61, "HSE06-D3(BJ)": -0.74, "rev-vdW-DF2": -0.55, "RPBE": 0.12}, {"member": "POCl₃", "note": "Its own record lists a doubt. Its largest rise ends at a product far above its lowest. Its barrier is out of a deeper well, in which a bond has already changed.", "r²SCAN+rVV10": -1.09, "HSE06-D3(BJ)": -1.26, "rev-vdW-DF2": -0.98, "RPBE": -0.28}], "agreement": {"margin": 0.03, "all methods but RPBE": {"on_each_member's_sign": {"agree": 2, "disagree": 0}, "on_each_pair's_order": {"agree": 1, "disagree": 0}}, "all methods": {"on_each_member's_sign": {"agree": 1, "disagree": 1}, "on_each_pair's_order": {"agree": 1, "disagree": 0}}, "HSE06-D3(BJ) against r²SCAN+rVV10": {"on_each_member's_sign": {"agree": 2, "disagree": 0}, "on_each_pair's_order": {"agree": 1, "disagree": 0}, "mean_difference": -0.15, "mean_absolute_difference_as_percent_of_the_mean_size": 17.6, "mean_absolute_difference_in_changes_between_members_as_percent_of_their_mean_size": 8.3}, "rev-vdW-DF2 against r²SCAN+rVV10": {"on_each_member's_sign": {"agree": 2, "disagree": 0}, "on_each_pair's_order": {"agree": 1, "disagree": 0}, "mean_difference": 0.085, "mean_absolute_difference_as_percent_of_the_mean_size": 10.0, "mean_absolute_difference_in_changes_between_members_as_percent_of_their_mean_size": 10.4}, "RPBE against r²SCAN+rVV10": {"on_each_member's_sign": {"agree": 1, "disagree": 1}, "on_each_pair's_order": {"agree": 1, "disagree": 0}, "mean_difference": 0.77, "mean_absolute_difference_as_percent_of_the_mean_size": 90.6, "mean_absolute_difference_in_changes_between_members_as_percent_of_their_mean_size": 16.7}}}]}